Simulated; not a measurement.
{"formula": "FeB2", "space_group": "Pnma", "property": "lattice thermal conductivity", "of": {"temperature_K": 300}, "method": {"name": "the phonons' Boltzmann equation with three-phonon, four-phonon and isotope scattering, and wave-like tunnelling between branches, on forces from r²SCAN", "program": "The DFT code, phono3py 4.13 and FourPhonon 1.3, with our own scripts for the force constants", "known_error": "In our test of r²SCAN near 300 K on 44 crystals that are bonded in three dimensions, it lay typically 13% above single crystals' measured values and 50% above polycrystals', and one in ten was off by a factor of 2."}, "notes": ["The conductivity is a mean over directions, for the perfect lattice as it is at 0 K, whether or not that survives to this temperature.", "The force constants were fitted to the forces in 118 randomly displaced supercells, with Born charges found by perturbation theory with r²SCAN.", "The strongest bonds set the cubic forces' share, which says little of a loosely held atom.", "The carriers' medians are weighted by the heat that each mode carries, and that of the free path needn't be the product of the other two. These medians follow whichever modes still carry the heat, so more scattering can raise them.", "Branches are counted from the lowest at each wavevector.", "The phonons' mesh has 891 wavevectors, and a listed mode's share of the heat is that of all its equivalent wavevectors together. The modes nearest Γ also stand for the longer waves that the mesh misses, so their shares, and those of the lowest frequencies, depend on the mesh.", "The grains' walls are taken to scatter every phonon. The values by axis within one grain include tunnelling.", "Wavevectors q are in the reciprocal axes of the conventional cell.", "The remaining notes are on the crystal's structure and ground state.", "r²SCAN puts the magnetic metals Cr, Fe and Co too low in energy beside many of their compounds, so one that has been made can seem unstable, most of all where that element is among its competing phases.", "In an intermetallic compound, boride, carbide or silicide of a transition metal, the gap in r²SCAN can be too wide as well as too narrow."], "values": {"conductivity_W_per_m_K": 53, "conductivity_by_axis_W_per_m_K": {"a": 51, "b": 57, "c": 52}, "isotopically_pure_conductivity_W_per_m_K": 56, "conductivity_in_100_nm_grains_W_per_m_K": 27, "conductivity_by_axis_within_one_100_nm_grain_W_per_m_K": {"a": 25, "b": 29, "c": 28}, "frequency_below_which_heat_is_carried_in_100_nm_grains_cm-1": {"50%": 221, "90%": 342}, "percent_of_heat_by_the_lowest_three_branches_in_100_nm_grains": 69, "lattice_thermal_diffusivity_mm2_per_s": 14, "isochoric_heat_capacity_MJ_per_m3_K": 3.72, "heat_carriers": {"median_free_path_nm": 80, "median_speed_km_per_s": 5.9, "median_lifetime_ps": 12, "percent_of_heat_capacity_that_carries_half_the_heat": 1.4}, "frequency_below_which_heat_is_carried_cm-1": {"50%": 169, "90%": 305}, "percent_of_heat_by_frequency_cm-1": {"0 to 50": 5, "50 to 100": 21, "100 to 150": 19, "150 to 200": 17, "200 to 250": 16, "250 to 300": 11, "300 to 350": 6, "over 350": 5}, "percent_of_heat_by_branch": {"1": 26, "2": 29, "3": 25, "4": 4, "5": 5, "6": 2, "7 to 36": 8}, "modes_that_carry_the_most_heat": [{"branch": 3, "at": "q = (0, 1/9, 0)", "equivalent_wavevectors": 2, "frequency_cm-1": 87, "speed_km_per_s": 11, "lifetime_ps": 57, "percent_of_heat": 2.5}, {"branch": 3, "at": "q = (1/9, 0, 0)", "equivalent_wavevectors": 2, "frequency_cm-1": 79, "speed_km_per_s": 10, "lifetime_ps": 61, "percent_of_heat": 2.3}, {"branch": 3, "at": "q = (0, 0, 1/11)", "equivalent_wavevectors": 2, "frequency_cm-1": 81, "speed_km_per_s": 9.8, "lifetime_ps": 52, "percent_of_heat": 2.0}, {"branch": 3, "at": "q = (1/9, 1/9, 1/11)", "equivalent_wavevectors": 8, "frequency_cm-1": 140, "speed_km_per_s": 9.7, "lifetime_ps": 18, "percent_of_heat": 2.0}, {"branch": 3, "at": "q = (0, 1/9, 1/11)", "equivalent_wavevectors": 4, "frequency_cm-1": 119, "speed_km_per_s": 10, "lifetime_ps": 24, "percent_of_heat": 1.6}, {"branch": 1, "at": "q = (1/9, 1/9, 1/11)", "equivalent_wavevectors": 8, "frequency_cm-1": 86, "speed_km_per_s": 6.2, "lifetime_ps": 37, "percent_of_heat": 1.6}, {"branch": 2, "at": "q = (1/9, 0, 0)", "equivalent_wavevectors": 2, "frequency_cm-1": 48, "speed_km_per_s": 6.2, "lifetime_ps": 110, "percent_of_heat": 1.6}, {"branch": 3, "at": "q = (1/9, 0, 1/11)", "equivalent_wavevectors": 4, "frequency_cm-1": 111, "speed_km_per_s": 9.5, "lifetime_ps": 26, "percent_of_heat": 1.6}], "heat_capacity_weighted_anharmonic_linewidth_percent_of_frequency": 0.41, "cubic_forces_at_classical_thermal_displacements_percent_of_harmonic": 13, "four_phonon_percent_of_heat_carrying_phonons_scattering": 2, "tunnelling_percent_of_conductivity": 0}, "structure": {"cell": {"a": 4.788, "b": 4.775, "c": 3.714}, "sites": [["Fe", "4c", 0.0194, 0.25, 0.1248], ["B", "8d", 0.1615, 0.0687, 0.607]], "relaxed_in": "r²SCAN", "starting_structure": "a calculated one from the Materials Project"}, "ground_state": {"method": "r²SCAN", "program": "dft", "energy_above_hull_meV_per_atom": 40, "magnetic_order": "none"}, "notes_on_the_results": {"notes": ["The conductivity would be 2% higher without four-phonon scattering, and 1% lower in the relaxation-time approximation.", "Our own correction for the longest sound waves, which phono3py's mesh samples poorly, gives 12% of the conductivity.", "By the fitted force constants, the lowest optical mode at Γ is 248 cm⁻¹, moving the atoms mostly along b, with 95% of its kinetic energy on Fe; and the lowest mode of the waves that double the cell, at q = (1/2, 0, 0), is 189 cm⁻¹, moving the atoms mostly along c, with 71% of its kinetic energy on Fe and 29% on B. A mode can be low because its atoms are heavy, so these shares needn't show which atom is held most loosely.", "A separate calculation of its harmonic spectrum, by frozen waves, found no imaginary mode at its own wavevectors."]}, "run_times": {"this_property": ["Drawing of randomly displaced supercells: 2 s on 4 vCPUs (Intel Xeon).", "r²SCAN single point, 88 runs: from 10 s (36 atoms, 3×3×3 k-mesh) to 91 s (60 atoms, 15 k-points) on 4 vCPUs, summing to 43 min.", "r²SCAN single point, 34 runs: from 5 s (48 atoms, 18 k-points) to 21 s (60 atoms, 15 k-points) on 16 vCPUs, summing to 5.2 min.", "r²SCAN DFPT permittivity and Born charges with their ground state (12 atoms, 432 k-points, further k-points of its own for the field's response): 47 s on 16 vCPUs (Intel Xeon).", "phono3py and FourPhonon, phonon Boltzmann transport with three-phonon scattering and randomly sampled four-phonon processes, after a fit of force constants to given forces (12 atoms, 891 three-phonon q-points): 6.0 min on 16 vCPUs (AMD EPYC).", "Together these used 6.1 vCPU-hours."]}}